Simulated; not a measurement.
{"material": "HfGa₂ on GaN(000-1)", "family": "contacts to nitride semiconductors", "design": {"semiconductor": "GaN", "face": "(000-1)", "contact": "HfGa2"}, "name": "HfGa₂ on GaN(000-1)", "semiconductor": "GaN", "semiconductor_face": "(000-1)", "contact": "HfGa2", "contact_structure": "relaxed from COD 1522868", "contact_space_group": "I4_1/amd", "spin": "none, so any magnetic order is left out", "terminating_element": null, "segregated_element": null, "method": "Periodic cells of alternating semiconductor and contact, each with two interfaces and its own orientation of the contact, which takes the strain. The learned potential PET-MAD chose each cell's endings and arrangement. Our DFT code then relaxed all but the semiconductor's middle in r²SCAN (PAW, 480 eV). A barrier joins r²SCAN's Fermi level to the bulk's HSE06 band edges through the electrostatic potential in that middle, with spin–orbit coupling in the valence edge. It is the named face's, and the interface energy is the mean of that face's and the opposite one's. The interface energy is against the bulk semiconductor and the strained contact, whose strain energy is the learned potential's, at the chemical potentials given, which are in the middle of any range that is left free, and against the pure element for any added atoms. That with no reservoir has each cell at the potentials that favour it least, of those that the two crystals allow. A relaxation has settled once its forces are under 0.12 eV/Å and the next step promises under 0.03 eV, or once they are under 0.35 eV/Å and two steps have gained under 0.03 eV.", "check_against_measurements": {"summary": "This method failed its comparison with measurements on such contacts. Against published electron barriers of 13 contacts on GaN and AlN, it was 1.16 eV off (root mean square), though studies of n-type and p-type layers differ by more than that among themselves. Within one study, the difference between two contacts was 1.00 eV off, which is worse than the 0.42 eV of predicting none. AlGaN₂, BN, most compounds and interface energies are unchecked. That comparison came before the search was made to favour stoichiometric faces, and a rerun of most of its cases was still worse than predicting none. The calculated gaps of GaN and AlN are 3.15 and 5.61 eV, against a measured 3.43 (Liu et al., MRS Proceedings) and 6.02 (Physical Review B 82, 075208, 2010). So these values are this method's, and aren't known to be a real contact's.", "properties": {}}, "notes": ["with one cell, the barrier is that of the arrangement found, and another search could give a different one", "on this polar face the barrier is rough, as the potential's slope in the semiconductor's middle is followed in a straight line to the face", "every interface is clean and at 0 K; the search lets the outer 3 to 4 Å of each crystal mix, which for a reactive metal can take up most or all of the contact, as that may be only 11 Å thick", "the search is short and can miss the lowest arrangement, and the barriers have no image lowering or band bending", "the k-mesh is shifted to leave out the zone's centre, so states at a band's very edge aren't sampled; a negative barrier means that the Fermi level lies in the band, and its size is rough", "VASP supplied the band edges' small steps from the k-mesh to the true extrema, and the spin–orbit shift", "in choosing the cells, any more or less N than a stoichiometric face has was priced at whichever end of the semiconductor's range of chemical potentials favours it least", "the search could add or remove outer atoms, so the element that meets the contact needn't be the one that usually ends this face"], "electron_barrier_eV": 1.21, "hole_barrier_eV": 1.94, "hse06_band_gap_eV": 3.15, "interface_energy_J_per_m2": 0.92, "interface_energy_with_no_reservoir_J_per_m2": 1.67, "values_are": "means over the cells", "cells_without_a_result": 0, "barrier_standard_error_eV": 0.27, "barrier_standard_error_is": "from the 0.27 eV by which such a contact's cells usually scatter", "chemical_potentials_against_the_elements_eV": {"Ga": -0.38, "N": -0.93, "Hf": -0.75}, "cells": [{"contact_face": "(001)", "contact_strains_percent": [-3.1, -6.8], "area_angstrom2": 44.0, "formula": "Ga76Hf22N43", "electron_barrier_eV": 1.21, "hole_barrier_eV": 1.94, "interface_energy_J_per_m2": 0.92, "rough_electron_barrier_at_the_opposite_face_eV": 0.69, "k_mesh": [6, 4, 1], "largest_force_eV_per_angstrom": 0.088, "relaxation_settled": true, "thickest_mixed_layer_angstrom": 0.6, "contact_atoms": 60, "contact_atoms_over_3.6_angstrom_from_the_semiconductors": 47, "structure_from_the_learned_potential": {"lattice_angstrom": [[4.783, 2.761, 0.0], [-6.377, 5.523, 0.0], [2.095, -1.82, 44.969]], "species": ["Ga", "Ga", "Ga", "Ga", "Ga", "Ga", "Ga", "Hf", "Hf", "Hf", "Hf", "N", "N", "Ga", "N", "Ga", "N", "N", "Ga", "Ga", "Ga", "N", "N", "N", "Ga", "Ga", "Ga", "Ga", "Ga", "Ga", "N", "N", "N", "N", "N", "Ga", "Ga", "Ga", "Ga", "Ga", "N", "N", "N", "N", "N", "Ga", "Ga", "Ga", "Ga", "Ga", "N", "N", "N", "N", "N", "Ga", "Ga", "Ga", "Ga", "Ga", "N", "N", "N", "N", "N", "Ga", "Ga", "Ga", "Ga", "Ga", "N", "N", "N", "N", "N", "Ga", "Ga", "Ga", "Ga", "Ga", "N", "N", "N", "N", "N", "Ga", "Ga", "Ga", "Hf", "N", "N", "N", "N", "N", "Hf", "Hf", "Ga", "Ga", "Ga", "Hf", "Hf", "Hf", "Ga", "Ga", "Ga", "Ga", "Ga", "Ga", "Ga", "Ga", "Ga", "Hf", "Hf", "Hf", "Ga", "Ga", "Ga", "Ga", "Ga", "Ga", "Hf", "Hf", "Hf", "Ga", "Ga", "Ga", "Ga", "Ga", "Ga", "Hf", "Hf", "Hf", "Ga", "Ga", "Ga", "Ga", "Ga", "Ga", "Hf", "Hf", "Hf"], "cartesian_positions_angstrom": [[-1.238, 4.673, -13.883], [-4.854, 5.482, -13.787], [-3.496, 3.372, -13.835], [-2.409, 6.91, -13.833], [2.673, 3.561, -13.736], [0.21, 2.119, -13.712], [0.644, 4.272, -12.229], [-1.693, 2.833, -11.606], [-3.283, 5.668, -11.415], [-1.691, 8.392, -11.383], [1.694, 2.832, -10.249], [3.394, 4.015, -10.155], [-4.818, 6.278, -10.145], [-0.617, 5.751, -10.669], [-2.262, 4.301, -10.285], [-2.919, 3.845, -8.522], [1.683, 2.88, -7.948], [0.144, 5.687, -8.901], [3.44, 3.864, -8.18], [-4.655, 6.385, -8.16], [0.09, 4.101, -7.709], [0.121, 0.032, -7.47], [-3.052, 5.546, -7.521], [-1.5, 2.899, -7.524], [-1.289, 6.392, -7.747], [-3.169, 5.496, -5.526], [-1.625, 2.795, -5.543], [-0.009, 5.505, -5.575], [0.012, 0.013, -5.489], [1.605, 2.766, -5.421], [-4.761, 6.45, -4.926], [-3.204, 3.678, -4.883], [-1.607, 6.458, -4.87], [3.185, 3.7, -4.94], [-0.002, 3.64, -4.871], [-4.783, 6.443, -2.917], [-3.188, 3.682, -2.917], [-1.594, 6.443, -2.917], [3.188, 3.682, -2.917], [0.0, 3.682, -2.917], [-3.188, 5.522, -2.277], [-1.594, 2.761, -2.277], [0.0, 5.522, -2.277], [0.0, 0.0, -2.277], [1.594, 2.761, -2.277], [-3.188, 5.522, -0.32], [-1.594, 2.761, -0.32], [0.0, 5.522, -0.32], [0.0, 0.0, -0.32], [1.594, 2.761, -0.32], [-4.783, 6.443, 0.32], [-3.188, 3.682, 0.32], [-1.594, 6.443, 0.32], [3.188, 3.682, 0.32], [0.0, 3.682, 0.32], [-4.783, 6.443, 2.277], [-3.188, 3.682, 2.277], [-1.594, 6.443, 2.277], [3.188, 3.682, 2.277], [0.0, 3.682, 2.277], [-3.188, 5.522, 2.917], [-1.594, 2.761, 2.917], [0.0, 5.522, 2.917], [0.0, 0.0, 2.917], [1.594, 2.761, 2.917], [-3.194, 5.53, 4.863], [-1.584, 2.762, 4.871], [0.001, 5.518, 4.857], [0.002, 0.007, 4.867], [1.595, 2.767, 4.871], [-4.786, 6.441, 5.513], [-3.192, 3.685, 5.499], [-1.59, 6.443, 5.51], [3.196, 3.682, 5.512], [-0.0, 3.693, 5.518], [-3.192, 3.69, 7.422], [-1.575, 6.437, 7.435], [3.132, 3.643, 7.463], [0.061, 3.664, 7.477], [1.58, 0.998, 7.465], [1.59, 2.766, 8.136], [-3.195, 5.539, 8.07], [-1.59, 2.76, 8.044], [-1.589, 8.271, 8.141], [0.012, 5.538, 8.142], [-1.628, 2.762, 9.916], [-3.218, 5.541, 9.962], [0.072, 5.568, 10.075], [-1.621, 8.218, 10.22], [1.674, 0.856, 10.861], [-3.123, 3.741, 10.707], [3.182, 3.826, 10.817], [-0.26, 3.815, 10.838], [-1.624, 6.258, 10.889], [1.467, 2.863, 11.442], [-1.758, 4.51, 12.212], [-1.032, 1.37, 12.892], [-4.777, 5.966, 12.956], [1.276, 4.879, 13.4], [2.729, 2.36, 14.886], [-0.872, 3.25, 15.085], [-4.549, 4.129, 15.005], [-2.196, 5.607, 15.069], [0.397, 0.905, 15.321], [1.524, 4.61, 15.773], [-0.422, 5.105, 17.343], [-1.367, 1.375, 17.38], [-4.056, 6.017, 17.231], [0.96, 2.716, 17.369], [-1.702, 7.368, 17.243], [-2.718, 3.789, 17.338], [-0.888, 3.251, 19.452], [2.851, 2.294, 19.423], [-4.607, 4.172, 19.407], [1.511, 4.62, 19.958], [0.446, 0.932, 19.997], [-2.208, 5.543, 20.02], [0.984, 2.78, 21.737], [-1.673, 7.381, 21.757], [-2.748, 3.692, 21.747], [-0.349, 5.075, 22.249], [-1.413, 1.398, 22.243], [-4.069, 5.999, 22.256], [-2.21, 5.541, 24.259], [1.51, 4.622, 24.254], [0.447, 0.946, 24.255], [-4.606, 4.16, 24.256], [-0.883, 3.239, 24.253], [2.841, 2.319, 24.254], [-0.353, 5.083, 26.253], [-1.415, 1.395, 26.252], [-4.077, 6.001, 26.254], [-1.689, 7.378, 26.763], [-2.746, 3.705, 26.734], [0.98, 2.776, 26.74], [-4.606, 4.148, 28.552], [-0.88, 3.244, 28.529], [2.827, 2.309, 28.584], [-2.229, 5.55, 29.018], [1.525, 4.617, 28.972], [0.437, 0.917, 29.003]]}, "structure_relaxed_in_r2scan": {"lattice_angstrom": [[4.783, 2.761, 0.0], [-6.377, 5.523, 0.0], [2.412, -1.727, 44.693]], "species": ["Ga", "Ga", "Ga", "Ga", "Ga", "Ga", "Ga", "Hf", "Hf", "Hf", "Hf", "N", "N", "Ga", "N", "Ga", "N", "N", "Ga", "Ga", "Ga", "N", "N", "N", "Ga", "Ga", "Ga", "Ga", "Ga", "Ga", "N", "N", "N", "N", "N", "Ga", "Ga", "Ga", "Ga", "Ga", "N", "N", "N", "N", "N", "Ga", "Ga", "Ga", "Ga", "Ga", "N", "N", "N", "N", "N", "Ga", "Ga", "Ga", "Ga", "Ga", "N", "N", "N", "N", "N", "Ga", "Ga", "Ga", "Ga", "Ga", "N", "N", "N", "N", "N", "Ga", "Ga", "Ga", "Ga", "Ga", "N", "N", "N", "N", "N", "Ga", "Ga", "Ga", "Hf", "N", "N", "N", "N", "N", "Hf", "Hf", "Ga", "Ga", "Ga", "Hf", "Hf", "Hf", "Ga", "Ga", "Ga", "Ga", "Ga", "Ga", "Ga", "Ga", "Ga", "Hf", "Hf", "Hf", "Ga", "Ga", "Ga", "Ga", "Ga", "Ga", "Hf", "Hf", "Hf", "Ga", "Ga", "Ga", "Ga", "Ga", "Ga", "Hf", "Hf", "Hf", "Ga", "Ga", "Ga", "Ga", "Ga", "Ga", "Hf", "Hf", "Hf"], "cartesian_positions_angstrom": [[-1.493, 4.566, -13.81], [-5.276, 5.346, -13.693], [-3.739, 3.373, -13.77], [-2.762, 6.758, -13.668], [2.372, 3.435, -13.479], [0.018, 2.106, -13.368], [0.227, 4.613, -12.067], [-1.982, 2.71, -11.413], [-3.707, 5.376, -11.343], [-1.988, 8.222, -11.199], [1.255, 2.746, -10.508], [3.007, 3.773, -10.074], [-5.046, 6.257, -10.07], [-1.172, 5.522, -10.311], [-2.768, 4.062, -10.071], [-3.113, 3.723, -8.156], [1.636, 2.736, -7.513], [0.096, 5.551, -7.439], [3.217, 3.726, -8.099], [-4.767, 6.384, -8.088], [0.01, 3.726, -8.205], [0.004, 0.005, -7.454], [-3.16, 5.535, -7.445], [-1.555, 2.788, -7.462], [-1.542, 6.447, -8.066], [-3.169, 5.526, -5.497], [-1.569, 2.775, -5.515], [0.048, 5.528, -5.499], [0.009, 0.002, -5.496], [1.61, 2.76, -5.532], [-4.77, 6.447, -4.873], [-3.155, 3.693, -4.856], [-1.568, 6.442, -4.872], [3.198, 3.688, -4.878], [0.028, 3.683, -4.874], [-4.783, 6.443, -2.917], [-3.188, 3.682, -2.917], [-1.594, 6.443, -2.917], [3.188, 3.682, -2.917], [0.0, 3.682, -2.917], [-3.188, 5.522, -2.277], [-1.594, 2.761, -2.277], [0.0, 5.522, -2.277], [0.0, 0.0, -2.277], [1.594, 2.761, -2.277], [-3.188, 5.522, -0.32], [-1.594, 2.761, -0.32], [0.0, 5.522, -0.32], [0.0, 0.0, -0.32], [1.594, 2.761, -0.32], [-4.783, 6.443, 0.32], [-3.188, 3.682, 0.32], [-1.594, 6.443, 0.32], [3.188, 3.682, 0.32], [0.0, 3.682, 0.32], [-4.783, 6.443, 2.277], [-3.188, 3.682, 2.277], [-1.594, 6.443, 2.277], [3.188, 3.682, 2.277], [0.0, 3.682, 2.277], [-3.188, 5.522, 2.917], [-1.594, 2.761, 2.917], [0.0, 5.522, 2.917], [0.0, 0.0, 2.917], [1.594, 2.761, 2.917], [-3.203, 5.524, 4.874], [-1.593, 2.755, 4.875], [-0.01, 5.516, 4.863], [-0.004, 0.0, 4.868], [1.587, 2.759, 4.885], [-4.797, 6.431, 5.511], [-3.2, 3.678, 5.492], [-1.6, 6.442, 5.512], [3.194, 3.675, 5.502], [-0.012, 3.692, 5.5], [-3.206, 3.677, 7.427], [-1.594, 6.44, 7.453], [3.131, 3.63, 7.47], [0.04, 3.661, 7.472], [1.554, 0.977, 7.486], [1.574, 2.762, 8.081], [-3.206, 5.524, 8.055], [-1.604, 2.751, 8.027], [-1.611, 8.259, 8.188], [-0.005, 5.529, 8.13], [-1.659, 2.735, 9.91], [-3.248, 5.536, 9.958], [0.054, 5.532, 10.075], [-1.663, 8.214, 10.296], [1.644, 0.885, 10.789], [-3.15, 3.728, 10.691], [3.097, 3.806, 10.82], [-0.288, 3.778, 10.829], [-1.636, 6.23, 10.882], [1.421, 2.831, 11.516], [-1.781, 4.494, 12.197], [-1.054, 1.396, 12.897], [-4.932, 5.968, 13.053], [1.277, 4.981, 13.418], [2.76, 2.354, 14.867], [-0.82, 3.243, 15.092], [-4.472, 4.166, 15.119], [-2.12, 5.601, 15.134], [0.421, 0.916, 15.444], [1.578, 4.594, 15.783], [-0.354, 5.102, 17.382], [-1.342, 1.39, 17.457], [-3.995, 6.066, 17.268], [0.994, 2.724, 17.428], [-1.664, 7.391, 17.307], [-2.649, 3.789, 17.369], [-0.852, 3.279, 19.48], [2.874, 2.296, 19.45], [-4.541, 4.215, 19.383], [1.544, 4.649, 20.036], [0.472, 0.942, 20.097], [-2.149, 5.575, 20.126], [1.018, 2.809, 21.737], [-1.64, 7.404, 21.792], [-2.724, 3.712, 21.749], [-0.322, 5.103, 22.308], [-1.378, 1.419, 22.29], [-4.038, 6.022, 22.309], [-2.188, 5.563, 24.289], [1.535, 4.632, 24.262], [0.477, 0.971, 24.272], [-4.577, 4.186, 24.296], [-0.871, 3.263, 24.283], [2.877, 2.336, 24.282], [-0.325, 5.106, 26.264], [-1.392, 1.418, 26.256], [-4.056, 6.026, 26.286], [-1.664, 7.396, 26.679], [-2.725, 3.735, 26.654], [0.996, 2.793, 26.653], [-4.589, 4.158, 28.506], [-0.867, 3.274, 28.432], [2.847, 2.342, 28.477], [-2.225, 5.59, 28.955], [1.541, 4.634, 28.841], [0.462, 0.912, 28.926]]}}], "notes_on_the_results": {"notes": ["in cell 1 one or more of the contact's atoms have at least four N neighbours, as in their nitride, which the mixed layer's thickness can miss; the barrier is that of this reacted interface", "the search could add or remove atoms at the chemical potentials given, as if from a reservoir, and the interface energy includes what that gained; had the two crystals been their only source, with pure elements left over, the same cells would give 1.67 J/m², or less if those elements reacted in turn"]}, "run_times": ["structure search with the learned potential PET-MAD (141 atoms): 1,123 s on 16 vCPUs (AMD EPYC).", "r²SCAN relaxation in our DFT code (141 atoms): 521 s on 16 vCPUs (AMD EPYC).", "r²SCAN single point in our DFT code (141 atoms): 1,616 s on 16 vCPUs (AMD EPYC)."]}